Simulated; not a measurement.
{"formula": "NaClO3", "space_group": "P2_13", "property": "the electronic and static permittivities, Born charges and optical vibrations at Γ", "method": {"name": "the dielectric response, starting from the crystal as relaxed in revPBE+D3", "program": "our DFT code", "run_in": "revPBE+D3", "as_run": ["Our DFT code calculated the response to a field and the vibrations at Γ by perturbation theory in revPBE+D3, for the relaxed crystal."], "by_quantity": ["birefringence: revPBE+D3, of the electrons alone, at long wavelengths; in size", "refractive index: revPBE+D3, of the electrons alone, at long wavelengths"], "in_general": "Perturbation theory gives the electronic permittivity and, except in most magnets, the Born charges. Where it can't take the ground state's functional, another stands in. Harmonic vibrations give the ions' part. Against measurements, r²SCAN's electronic permittivity was typically 5% off (HSE06's 2%), at worst 31% high or 66% low, and the top frequency 3%. Across 120 crystals, r²SCAN's static permittivity was typically 4% off below 20, and 21% above. Our DFT code gives the electrons' response and force constants. A repeat uses VASP. Our own scripts take slopes where runs give only forces or Berry phases, impose symmetry and sum rules, find the modes, and apply Gonze and Lee's formulas."}, "notes": ["Our DFT code calculated the response to a field and the vibrations at Γ by perturbation theory in revPBE+D3, for the relaxed crystal."], "structure": {"cell": {"a": 6.629}, "sites": [["Na", "4a", 0.068, 0.068, 0.068], ["Cl", "4a", 0.4165, 0.4165, 0.4165], ["O", "12b", -0.0001, 0.1983, 0.4044]], "relaxed_in": "revPBE+D3", "starting_structure": "a measured one from the Crystallography Open Database"}, "values": {"electronic_permittivity": 2.35, "static_permittivity": 5.3, "refractive_index": 1.532, "birefringence": 0, "lowest_optical_vibration_at_Γ_in_cm⁻¹": 67, "highest_vibration_at_Γ_without_the_longitudinal_shift_in_cm⁻¹": 944, "highest_vibration_at_Γ_with_the_longitudinal_shift_in_cm⁻¹": 987}, "notes_on_the_results": {"notes": ["Electronic permittivity ε∞, with the ions held: 2.35. Well below the gap and above the vibrations, the mean gives a refractive index of 1.532.", "Born charges in e, as means over directions: Na +1.17, Cl +2.17 (principal values +1.18, +2.67 and +2.67), O −1.11 (principal values −1.99, −0.71 and −0.64).", "Static permittivity, with the ions free and the cell held: 5.31. Of the 2.96 that the ions add to the mean, 1.09 comes from the vibration at 147 cm⁻¹ (kinetic energy 46% Na and 45% O), 0.60 from that at 76 cm⁻¹ (49% O, 28% Na and 23% Cl) and 0.33 from that at 213 cm⁻¹ (46% O and 45% Na). The polar vibrations' mean frequency, weighted by what each adds and taken over inverse squares, is 127 cm⁻¹.", "Optical vibrations at Γ, without the longitudinal shift, run from 67 to 944 cm⁻¹, and number 57. The lowest one's kinetic energy is 49% O, 29% Cl and 22% Na, and the highest one's 62% O and 38% Cl. With the field that a long polar wave brings, the highest frequency in any direction is 987 cm⁻¹."]}, "run_times": {"this_calculation": ["Our DFT code, revPBE+D3 DFPT Γ-point phonons, permittivity and Born charges with their ground state (20 atoms, 32 k-points): 50 s on 16 vCPUs (AMD EPYC)."]}}